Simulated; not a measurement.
{"formula": "K2VO(P2O7)", "space_group": "P4bm", "property": "band gap", "method": {"name": "HSE06, without phonons or spin–orbit coupling", "program": "dft", "known_error": "In our tests on seven magnetic oxides of Ti or V, HSE06's gap was 0.9 to 2.2 eV wider than the measured one."}, "notes": ["Excitations within a partly filled d shell can absorb light far below this gap.", "The remaining notes are on the crystal's structure and ground state.", "r²SCAN+U can choose the wrong magnetic order, or give one to a crystal that really has none.", "A U can give moments to a compound with one d electron that really has none, as it does the metal SrVO₃, and VO₂, whose ions really pair."], "values": {"band_gap_eV": 4.33, "gap_type": "direct", "valence_top_at": "M", "conduction_bottom_at": "M", "least_direct_gap_eV": 4.33, "sizes_of_the_largest_moments_within_atomic_spheres_μB": {"V": 0.71, "O": 0.1}}, "structure": {"cell": {"a": 8.323, "c": 5.365}, "sites": [["K", "4c", 0.1716, 0.6716, 0], ["V", "2a", 0, 0, 0.473], ["P", "4c", 0.3717, 0.8717, 0.4839], ["O", "2a", 0, 0, 0.7693], ["O", "2b", 0.5, 0, 0.3721], ["O", "4c", 0.3738, 0.8738, 0.7611], ["O", "8d", 0.0757, 0.2138, 0.3619]], "relaxed_in": "r²SCAN+U (U = 1 eV on V)", "starting_structure": "a measured one from the Crystallography Open Database"}, "ground_state": {"method": "r²SCAN+U", "program": "dft", "energy_above_hull_meV_per_atom": 2, "band_gap_eV": 2.61, "magnetic_order": "antiferromagnetic"}, "run_times": {"this_property": ["HSE06 single point with band energies (26 atoms, 36 k-points, bands at 6 k-points, spin-polarised): 1.9 min on 16 vCPUs (AMD EPYC)."]}}